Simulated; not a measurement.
{"formula": "GeBi2Po4", "space_group": "R-3m", "property": "relaxed structure and formation energy", "method": {"name": "r²SCAN+rVV10", "program": "dft", "known_error": "On layered crystals in our tests, it missed measured formation enthalpies by 0.08 eV per atom and volumes by 1.9% on average."}, "notes": ["A learned potential took the relaxation's first steps, and DFT finished it. No distortion of lower symmetry was looked for, except any that an order of spins or orbitals brings, so the crystal may be unstable against one.", "The hull is built from a list of measured and predicted phases of these elements, in the same method. Most of those were relaxed by a learned potential and then loosely by DFT, which in a few left the potential's cell as it was.", "Without spin–orbit coupling, which lowers free atoms of Tl, Pb, Bi and Po, the cohesive energy is too high.", "The density takes Po's mass number as 209.", "A label such as Po1 counts that element's sites, in the structure's order.", "Our list of phases has no other structure of this formula, so none was compared.", "Nearly all the compounds of Po from which the hull is built are copies of like elements' compounds, so a missing competing phase is likelier than usual.", "Polonium has no stable isotope, so this crystal is radioactive.", "Without spin–orbit coupling, the gap in r²SCAN+rVV10 of a compound of Pb, Bi or Po can be far wider than the real one, as it is in PbTe and Bi₂Te₃.", "With spin–orbit coupling a gap in r²SCAN+rVV10 is usually too narrow, so it needn't be nearer the real one than the gap without."], "caution": "Some of these results are doubtful; see the notes after them.", "structure": {"cell": {"a": 4.44, "c": 42.002}, "sites": [["Ge", "3a", 0, 0, 0], ["Bi", "6c", 0, 0, 0.4241], ["Po", "6c", 0, 0, 0.1341], ["Po", "6c", 0, 0, 0.2931]], "relaxed_in": "r²SCAN+rVV10", "before_relaxation": {"source": "a guess, made by putting other elements into another crystal's structure, with its cell estimated from like compounds, by learned potentials and a fit to DFT's volumes", "space_group": "R-3m", "cell": {"a": 4.443, "c": 42.982}, "sites": [["Ge", "3a", 0, 0, 0], ["Bi", "6c", 0, 0, 0.4247], ["Po", "6c", 0, 0, 0.1343], ["Po", "6c", 0, 0, 0.2936]]}}, "values": {"formation_energy_eV_per_atom": -0.087, "energy_above_hull_meV_per_atom": 32, "cohesive_energy_eV_per_atom": 2.79, "band_gap_eV": 0.19, "gap_is_direct": true, "least_direct_gap_eV": 0.19, "density_g_per_cm3": 9.22, "volume_Å3_per_atom": 34.14, "magnetic_order": "none", "formation_energy_with_spin_orbit_eV_per_atom": -0.004, "band_gap_with_spin_orbit_eV": 0.0, "states_at_fermi_level_with_spin_orbit_per_eV_per_atom": 0.1, "dimensions_of_bonding": 2, "is_polar": false, "nearest_neighbours_Å": {"Ge–Po": 3.07, "Bi–Po": 3.14}, "neighbours": {"Ge": "6 Po at 3.07 Å [octahedron]", "Bi": "6 Po (3 at 3.14 and 3 at 3.33 Å) [octahedron, angles 84 to 93°]", "Po1": "3 Bi at 3.14 Å", "Po2": "3 Ge at 3.07 Å and 3 Bi at 3.33 Å"}, "shortest_distances_of_other_pairs_Å": {"Po–Po": 3.75}, "lowest_mixture_of_other_formulas": [{"formula": "Bi2Po3", "space_group": "R-3m", "share_of_atoms": 0.714, "formation_energy_eV_per_atom": -0.162, "structure_is_by_analogy": true}, {"formula": "Po", "space_group": "P3_221", "share_of_atoms": 0.143, "formation_energy_eV_per_atom": -0.024, "lies_below_the_elements_reference": true, "structure_is_by_analogy": true}, {"formula": "Ge", "share_of_atoms": 0.143}], "energy_above_that_mixture_meV_per_atom": 32}, "notes_on_the_results": {"notes": ["The values with spin–orbit coupling rest on a further run, with no atom moved. All the others leave it out. In our tests on four compounds of Pb, formation energies lay 0.12 eV per atom below measured enthalpies on average without the coupling, and 0.03 below with it. The states at the Fermi level that it has with the coupling are averaged over about 0.1 eV. The states at the Fermi level with the coupling are only rough, and may be far too few, since their tetrahedra aren't corrected for the bands' curvature. The states vary steeply with energy near the Fermi level, so their average can be far from the density at that level itself.", "With a gap as narrow as this crystal's, r²SCAN+rVV10 can put the wrong valley lowest, as it does in Ge.", "The strongest bonds, judged by their lengths, form layers, and the shortest contact between those is Po–Po at 3.75 Å.", "The formation energy is relative to diamond Ge, rhombohedral Bi and simple cubic Po.", "The relaxed crystal is itself among the listed phases, one built by analogy with a form of Bi₂GeTe₄.", "No moments survive from a start with parallel spins.", "The band gap is direct, at the zone-boundary point k = (0, 0, 1.5). Here k is in the reciprocal axes of the conventional cell.", "With spin–orbit coupling it has no gap, as the valence and conduction bands overlap by at least 0.36 eV."]}, "run_times": {"relaxation_and_ground_state": ["The learned potential PET-MAD, first guess at the structure, which DFT may not use (7 atoms): 9 s on 4 vCPUs (AMD EPYC).", "r²SCAN+rVV10 single point, 2 runs (7 atoms): 30 s (64 k-points) and 75 s (49 k-points, spin-polarised) on 4 vCPUs (Intel Xeon).", "r²SCAN+rVV10 relaxation (7 atoms, 100 k-points, 12 steps): 4.8 min on 4 vCPUs (Intel Xeon).", "r²SCAN+rVV10 relaxation (7 atoms, 169 k-points, 14 steps): 84 s on 16 vCPUs (Intel Xeon).", "r²SCAN+rVV10 single point with band energies, 3 runs (7 atoms, 98 k-points): from 45 s (bands at 35 k-points) to 71 s (bands at 60 k-points) on 4 vCPUs (Intel Xeon), summing to 2.8 min.", "r²SCAN+rVV10+SOC single point with band energies (7 atoms, 64 k-points, bands at 9 k-points): 58 s on 16 vCPUs (Intel Xeon).", "r²SCAN+rVV10+SOC single point with density of states (7 atoms, 100 k-points, 800-point k-mesh for the density of states): 2.2 min on 16 vCPUs (Intel Xeon).", "Together these used 1.8 vCPU-hours."]}}